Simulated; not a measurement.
{"formula": "RbScS2", "space_group": "R-3m", "property": "elastic stiffness", "method": {"name": "r²SCAN, from the stresses under strains of about 1% with the atoms relaxed, at 0 K", "program": "dft", "known_error": "In our tests of r²SCAN on semiconductors and insulators without moments, the bulk modulus was typically 6% from the measured one (167 crystals), and the shear modulus 4%, mostly too high (57)."}, "notes": ["The constants are the independent ones, in Voigt's notation, with x along a and y in the plane of a and b.", "The first three moduli are a polycrystal's, as Hill's means of Reuss's and Voigt's bounds, and they give the sound speeds and the Debye temperature. The hydrostatic bulk modulus is a single crystal's, in the limit of zero pressure. The minimum conductivity is Cahill's estimate of what vibrations alone would carry in the same solid fully disordered, at high temperature, and isn't the crystal's.", "An elastically stable crystal can still have unstable vibrations.", "The remaining notes are on the crystal's structure and ground state.", "The gap in r²SCAN is typically 20 to 30% too narrow, by our tests."], "values": {"bulk_modulus_GPa": 52.2, "shear_modulus_GPa": 32.8, "young_modulus_GPa": 81.4, "poisson_ratio": 0.24, "elastically_stable": true, "elastic_constants_GPa": {"C11": 98.7, "C12": 28.3, "C13": 28.1, "C33": 104, "C44": 32.1, "C14": 10.8}, "density_g_per_cm3": 3.32, "hydrostatic_bulk_modulus_GPa": 52.2, "bulk_modulus_bounds_GPa": [52.2, 52.2], "shear_modulus_bounds_GPa": [31.3, 34.3], "universal_anisotropy_index": 0.48, "bulk_over_shear_modulus": 1.59, "young_moduli_along_x_y_z_GPa": [80.7, 80.7, 91.1], "linear_compressibilities_along_x_y_z_per_TPa": [6.52, 6.52, 6.12], "longitudinal_sound_speed_km_per_s": 5.38, "transverse_sound_speed_km_per_s": 3.14, "mean_sound_speed_km_per_s": 3.49, "debye_temperature_K": 358, "minimum_lattice_thermal_conductivity_W_per_m_K": 0.77}, "structure": {"cell": {"a": 3.85, "c": 22.754}, "sites": [["Rb", "3a", 0, 0, 0], ["Sc", "3b", 0, 0, 0.5], ["S", "6c", 0, 0, 0.2278]], "relaxed_in": "r²SCAN", "starting_structure": "a measured one from the Crystallography Open Database"}, "ground_state": {"method": "r²SCAN", "program": "dft", "energy_above_hull_meV_per_atom": 0, "magnetic_order": "none"}, "run_times": {"this_property": ["r²SCAN relaxation in a fixed cell for the elastic constants, 4 runs (4 atoms, 242 k-points, 3 steps): 10 to 12 s each on 4 vCPUs (AMD EPYC), summing to 45 s."]}}